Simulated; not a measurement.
{"material": "KTaO₃/Ba₀.₅Pb₀.₅TiO₃ on Ba₀.₅Pb₀.₅TiO₃(001)", "family": "junctions of perovskite oxides", "design": {"substrate": "Ba0.5Pb0.5TiO3", "face": "001", "first": "KTaO3", "second": "Ba0.5Pb0.5TiO3"}, "junction": "KTaO₃/Ba₀.₅Pb₀.₅TiO₃ on Ba₀.₅Pb₀.₅TiO₃(001)", "structure": "perovskite", "substrate": "Ba₀.₅Pb₀.₅TiO₃", "face": "(001)", "method": {"program": "dft", "version": "0.2.0 for most permittivities and relaxations of superlattices", "settings": "PAW at 520 eV. Each layer is relaxed in r²SCAN as a strained bulk crystal. Its band edges are those of a dielectric-dependent hybrid, which is PBE0 with its share of exact exchange set once to the inverse of the layer's electronic permittivity in r²SCAN. r²SCAN adds the shifts from a finer k-mesh and from spin–orbit coupling. The potentials at the atoms of an r²SCAN superlattice line up the two layers, whose middles are held while the interfaces relax, and the barriers are the mean of its two interfaces'."}, "check_against_measurements": {"summary": "The barrier for holes was compared with five measured junctions (Schafranek et al., 2011; Treske et al., 2015; Baniecki et al., 2017; Kim et al., 2019; Hoffmann et al., 2026), which are too few for a verdict. Two of the five are photoemission values that their authors think 0.3 and 0.4 eV too small, and two more junctions were left out since laboratories disagree. Its mean error was 0.58 eV in a value, more than the measured values' mean size of 0.34 eV, and 0.43 eV in a change between two junctions, which beats predicting no change (0.73 eV) only through one of the five. Two barriers calculated as 1.1 eV were measured as 0.16 and 0.30 eV, and one calculated as −0.54 eV as 0.15 eV. HSE06, which hadn't been chosen beforehand, did better on the same five, with 0.37 eV in a value and 0.16 eV in a change. The barrier for electrons did worse than predicting no change, with a mean error of 1.2 eV on six junctions, whose values were derived from valence offsets and gaps, or from tunnelling fits that their authors call underestimates (Kim et al., 2017 and 2019; Cho et al., 2021). Alloys and the gaps are unchecked.", "properties": {"barrier for holes": {"bar": "missed, with too few cases, an error in a change of 0.43 eV, against a bar of 0.35 and 0.73 for predicting no change, and an error in a value of 0.58 eV, against a bar of 0.17", "least_change_taken_as_resolved": "0.75 eV"}}, "failed": {"barrier for electrons": "an error in a change of 0.83 eV, against a bar of 0.13 and 0.27 for predicting no change"}}, "warnings": "An alloy is one small ordered cell, the interfaces are undoped, and the atoms don't vibrate. Whether a layer could be grown, or would relax its strain, separate or take another structure, is untested. Each bulk layer keeps a centre of inversion, so a ferroelectric is calculated unpolarised. The superlattice's free planes can polarise. In five junctions with a titanate, barring their moves in the plane changed the r²SCAN line-up by up to 0.05 eV. Relaxed in the DFT code's r²SCAN, eleven alloys' lattice constants lay from 0.1% below to 0.8% above the interpolated ones, so an alloy's strains can be out by that much. Two B cations in equal amounts are in rock-salt order, whose gap may be far from a random alloy's. The layers share an AO plane at one interface and a BO₂ plane at the other, and the barriers are the mean of the two. Those planes leave no charge even where the cations' valences differ, so any electron gas is left out.", "definitions": "The barrier for electrons is the second layer's conduction edge less the first's, and that for holes is the first's valence edge less the second's. Of the four methods, the last is the result, and the only one that the check against measurements speaks of. The substrate only sets the lattice in the plane. Strain is positive under tension, against a lattice that in an alloy is interpolated linearly between calculated ones.", "barriers_from_the_first_layer_into_the_second_eV": {"r²SCAN": {"electrons": -0.222, "holes": -0.575}, "HSE06": {"electrons": -0.102, "holes": -0.85}, "dielectric-dependent hybrid": {"electrons": -0.308, "holes": -1.047}, "that hybrid with spin–orbit coupling": {"electrons": -0.185, "holes": -1.057}}, "calculated_alignment": "straddling (type I)", "layers": [{"material": "KTaO₃", "is_an_ordered_model_of_an_alloy": false, "strains_along_the_cell_vectors_in_the_plane_percent": [-0.66, -0.66], "principal_strains_in_the_plane_percent": [-0.66, -0.66], "strain_along_the_growth_percent": 0.24, "mean_bonds_A": {"Ta–O": 1.988}, "mean_B_O_B_angles_degrees": {"in the plane": 179.9, "across the plane": 179.9}, "electronic_permittivity_r2scan": 4.89, "share_of_exact_exchange": 0.204, "orbitals_of_the_edges_r2scan": {"valence": {"O 2p": 1.0}, "conduction": {"Ta 5d": 1.0}}, "gap_eV": {"r²SCAN": 2.644, "HSE06": 3.6, "dielectric-dependent hybrid": 3.942, "that hybrid with spin–orbit coupling": 3.795}, "structure_before_relaxing_A": {"symbols": ["O", "O", "O", "O", "O", "O", "O", "O", "O", "O", "O", "O", "Ta", "Ta", "Ta", "Ta", "K", "K", "K", "K"], "cell": [[5.606, 0.0, 0.0], [0.0, 5.606, 0.0], [0.0, 0.0, 8.01156]], "positions": [[1.26135, 1.54165, -0.200299], [4.06435, 1.26135, 0.200299], [1.54165, 4.34465, -0.200299], [4.34465, 4.06435, 0.200299], [0.280286, 0.0, 2.00289], [2.522714, 2.803, 2.00289], [1.26135, 1.54165, 4.206079], [4.06435, 1.26135, 3.805481], [1.54165, 4.34465, 4.206079], [4.34465, 4.06435, 3.805481], [-0.280286, 0.0, 6.00867], [3.083286, 2.803, 6.00867], [0.0, 0.0, 0.0], [2.803, 2.803, 0.0], [0.0, 0.0, 4.00578], [2.803, 2.803, 4.00578], [2.803, 0.0, 2.00289], [0.0, 2.803, 2.00289], [2.803, 0.0, 6.00867], [0.0, 2.803, 6.00867]]}, "structure_after_relaxing_A": {"symbols": ["O", "O", "O", "O", "O", "O", "O", "O", "O", "O", "O", "O", "Ta", "Ta", "Ta", "Ta", "K", "K", "K", "K"], "cell": [[5.606, 0.0, 0.0], [0.0, 5.606, 0.0], [0.0, 0.0, 7.998887]], "positions": [[1.401014, 1.401981, 7.998177], [4.204014, 1.401019, 0.00071], [1.401986, 4.204981, 7.998177], [4.204986, 4.204019, 0.00071], [0.000938, 0.000112, 1.999722], [2.802062, 2.803112, 1.999722], [1.401014, 1.401981, 4.000154], [4.204014, 1.401019, 3.998734], [1.401986, 4.204981, 4.000154], [4.204986, 4.204019, 3.998734], [5.605062, -0.000112, 5.999165], [2.803938, 2.802888, 5.999165], [0.0, 0.0, 0.0], [2.803, 2.803, 0.0], [0.0, 0.0, 3.999444], [2.803, 2.803, 3.999444], [2.803099, 1e-06, 1.999722], [-9.9e-05, 2.803001, 1.999722], [2.802901, -1e-06, 5.999165], [9.9e-05, 2.802999, 5.999165]]}}, {"material": "Ba₀.₅Pb₀.₅TiO₃", "is_an_ordered_model_of_an_alloy": true, "strains_along_the_cell_vectors_in_the_plane_percent": [0.0, 0.0], "principal_strains_in_the_plane_percent": [0.0, 0.0], "strain_along_the_growth_percent": 0.01, "mean_bonds_A": {"Ti–O": 1.982}, "mean_B_O_B_angles_degrees": {"in the plane": 179.4, "across the plane": 179.9}, "electronic_permittivity_r2scan": 6.74, "share_of_exact_exchange": 0.148, "orbitals_of_the_edges_r2scan": {"valence": {"O 2p": 0.748, "Pb 6s": 0.251}, "conduction": {"Ti 3d": 0.998}}, "gap_eV": {"r²SCAN": 1.847, "HSE06": 2.648, "dielectric-dependent hybrid": 2.587, "that hybrid with spin–orbit coupling": 2.553}, "structure_before_relaxing_A": {"symbols": ["O", "O", "O", "O", "O", "O", "O", "O", "O", "O", "O", "O", "Ti", "Ti", "Ti", "Ti", "Ba", "Pb", "Ba", "Pb"], "cell": [[5.606, 0.0, 0.0], [0.0, 5.606, 0.0], [0.0, 0.0, 7.929]], "positions": [[1.26135, 1.54165, -0.198202], [4.06435, 1.26135, 0.198202], [1.54165, 4.34465, -0.198202], [4.34465, 4.06435, 0.198202], [0.280332, 0.0, 1.98225], [2.522668, 2.803, 1.98225], [1.26135, 1.54165, 4.162702], [4.06435, 1.26135, 3.766298], [1.54165, 4.34465, 4.162702], [4.34465, 4.06435, 3.766298], [-0.280332, 0.0, 5.94675], [3.083332, 2.803, 5.94675], [0.0, 0.0, 0.0], [2.803, 2.803, 0.0], [0.0, 0.0, 3.9645], [2.803, 2.803, 3.9645], [2.803, 0.0, 1.98225], [0.0, 2.803, 1.98225], [2.803, 0.0, 5.94675], [0.0, 2.803, 5.94675]]}, "structure_after_relaxing_A": {"symbols": ["O", "O", "O", "O", "O", "O", "O", "O", "O", "O", "O", "O", "Ti", "Ti", "Ti", "Ti", "Ba", "Pb", "Ba", "Pb"], "cell": [[5.606, 0.0, 0.0], [0.0, 5.606, 0.0], [0.0, 0.0, 7.929415]], "positions": [[1.393772, 1.409474, 7.927775], [4.212473, 1.409285, 0.001633], [1.393527, 4.196715, 7.927782], [4.212228, 4.196526, 0.00164], [0.00207, -0.000208, 1.982354], [2.800122, 2.803339, 1.982354], [1.393772, 1.409474, 3.966347], [4.212473, 1.409285, 3.963074], [1.393527, 4.196715, 3.96634], [4.212228, 4.196526, 3.963067], [5.60393, 0.000208, 5.947061], [2.805878, 2.802661, 5.947061], [-0.0, -0.0, 0.0], [2.803, 2.803, 0.0], [-0.0, -0.0, 3.964707], [2.803, 2.803, 3.964707], [2.803211, 1.5e-05, 1.982354], [0.0004, 2.803032, 1.982354], [2.802789, -1.5e-05, 5.947061], [-0.0004, 2.802968, 5.947061]]}}], "superlattice": {"thicknesses_A": {"Ba₀.₅Pb₀.₅TiO₃": 21.8, "KTaO₃": 26.0}, "atoms_held": [1, 3, 6, 8, 11, 14, 17, 20, 23, 26, 29, 31, 34, 36, 39, 42, 45, 48, 51, 53, 56, 59, 63, 66, 70, 73, 76, 79, 82, 85, 89, 92, 95, 98, 102, 105, 108, 111, 115, 118], "structure_before_relaxing_A": {"symbols": ["O", "O", "O", "O", "O", "O", "O", "O", "O", "O", "O", "O", "O", "O", "O", "O", "O", "O", "O", "O", "O", "O", "O", "O", "O", "O", "O", "O", "O", "O", "O", "O", "O", "Ti", "Ti", "Ti", "Ti", "Ti", "Ti", "Ti", "Ti", "Ti", "Ti", "Ti", "Ba", "Ba", "Ba", "Pb", "Pb", "Pb", "Ba", "Ba", "Pb", "Pb", "Pb", "O", "O", "O", "O", "O", "O", "O", "O", "O", "O", "O", "O", "O", "O", "O", "O", "O", "O", "O", "O", "O", "O", "O", "O", "O", "O", "O", "O", "O", "O", "O", "O", "O", "O", "O", "O", "O", "O", "O", "Ta", "Ta", "Ta", "Ta", "Ta", "Ta", "Ta", "Ta", "Ta", "Ta", "Ta", "Ta", "Ta", "K", "K", "K", "K", "K", "K", "K", "K", "K", "K", "K", "K", "K"], "cell": [[5.606, 0.0, 0.0], [0.0, 5.606, 0.0], [0.0, 0.0, 47.802274]], "positions": [[1.393772, 1.409474, 47.800634], [1.393772, 1.409474, 7.927775], [1.393772, 1.409474, 15.85719], [4.212473, 1.409285, 7.931048], [4.212473, 1.409285, 15.860463], [1.393527, 4.196715, 47.800641], [1.393527, 4.196715, 7.927782], [1.393527, 4.196715, 15.857197], [4.212228, 4.196526, 7.931055], [4.212228, 4.196526, 15.86047], [0.00207, 5.605792, 1.982354], [0.00207, 5.605792, 9.911769], [0.00207, 5.605792, 17.841184], [2.800122, 2.803339, 1.982354], [2.800122, 2.803339, 9.911769], [2.800122, 2.803339, 17.841184], [1.393772, 1.409474, 3.966347], [1.393772, 1.409474, 11.895762], [1.393772, 1.409474, 19.825177], [4.212473, 1.409285, 3.963074], [4.212473, 1.409285, 11.892489], [4.212473, 1.409285, 19.821904], [1.393527, 4.196715, 3.96634], [1.393527, 4.196715, 11.895755], [1.393527, 4.196715, 19.82517], [4.212228, 4.196526, 3.963067], [4.212228, 4.196526, 11.892482], [4.212228, 4.196526, 19.821897], [5.60393, 0.000208, 5.947061], [5.60393, 0.000208, 13.876476], [2.805878, 2.802661, 5.947061], [2.805878, 2.802661, 13.876476], [2.805878, 2.802661, 21.805891], [-0.0, -0.0, 0.0], [-0.0, -0.0, 7.929415], [-0.0, -0.0, 15.85883], [2.803, 2.803, 7.929415], [2.803, 2.803, 15.85883], [-0.0, -0.0, 3.964707], [-0.0, -0.0, 11.894122], [-0.0, -0.0, 19.823537], [2.803, 2.803, 3.964707], [2.803, 2.803, 11.894122], [2.803, 2.803, 19.823537], [2.803211, 1.5e-05, 1.982354], [2.803211, 1.5e-05, 9.911769], [2.803211, 1.5e-05, 17.841184], [0.0004, 2.803032, 1.982354], [0.0004, 2.803032, 9.911769], [0.0004, 2.803032, 17.841184], [2.802789, 5.605985, 5.947061], [2.802789, 5.605985, 13.876476], [5.6056, 2.802968, 5.947061], [5.6056, 2.802968, 13.876476], [5.6056, 2.802968, 21.805891], [1.401014, 1.401981, 23.804903], [1.401014, 1.401981, 31.80379], [1.401014, 1.401981, 39.802677], [4.204014, 1.401019, 23.806323], [4.204014, 1.401019, 31.80521], [4.204014, 1.401019, 39.804097], [4.204014, 1.401019, 0.00071], [1.401986, 4.204981, 23.804903], [1.401986, 4.204981, 31.80379], [1.401986, 4.204981, 39.802677], [4.204986, 4.204019, 23.806323], [4.204986, 4.204019, 31.80521], [4.204986, 4.204019, 39.804097], [4.204986, 4.204019, 0.00071], [0.000938, 0.000112, 25.805335], [0.000938, 0.000112, 33.804222], [0.000938, 0.000112, 41.803109], [2.802062, 2.803112, 25.805335], [2.802062, 2.803112, 33.804222], [2.802062, 2.803112, 41.803109], [1.401014, 1.401981, 27.805767], [1.401014, 1.401981, 35.804654], [1.401014, 1.401981, 43.803541], [4.204014, 1.401019, 27.804347], [4.204014, 1.401019, 35.803234], [4.204014, 1.401019, 43.802121], [1.401986, 4.204981, 27.805767], [1.401986, 4.204981, 35.804654], [1.401986, 4.204981, 43.803541], [4.204986, 4.204019, 27.804347], [4.204986, 4.204019, 35.803234], [4.204986, 4.204019, 43.802121], [5.605062, 5.605888, 21.805891], [5.605062, 5.605888, 29.804778], [5.605062, 5.605888, 37.803665], [5.605062, 5.605888, 45.802552], [2.803938, 2.802888, 29.804778], [2.803938, 2.802888, 37.803665], [2.803938, 2.802888, 45.802552], [-0.0, 0.0, 23.805613], [-0.0, 0.0, 31.8045], [-0.0, 0.0, 39.803387], [2.803, 2.803, 23.805613], [2.803, 2.803, 31.8045], [2.803, 2.803, 39.803387], [2.803, 2.803, -0.0], [-0.0, 0.0, 27.805057], [-0.0, 0.0, 35.803944], [-0.0, 0.0, 43.802831], [2.803, 2.803, 27.805057], [2.803, 2.803, 35.803944], [2.803, 2.803, 43.802831], [2.803099, 1e-06, 25.805335], [2.803099, 1e-06, 33.804222], [2.803099, 1e-06, 41.803109], [5.605901, 2.803001, 25.805335], [5.605901, 2.803001, 33.804222], [5.605901, 2.803001, 41.803109], [2.802901, 5.605999, 21.805891], [2.802901, 5.605999, 29.804778], [2.802901, 5.605999, 37.803665], [2.802901, 5.605999, 45.802552], [9.9e-05, 2.802999, 29.804778], [9.9e-05, 2.802999, 37.803665], [9.9e-05, 2.802999, 45.802552]]}, "structure_after_relaxing_A": {"symbols": ["O", "O", "O", "O", "O", "O", "O", "O", "O", "O", "O", "O", "O", "O", "O", "O", "O", "O", "O", "O", "O", "O", "O", "O", "O", "O", "O", "O", "O", "O", "O", "O", "O", "Ti", "Ti", "Ti", "Ti", "Ti", "Ti", "Ti", "Ti", "Ti", "Ti", "Ti", "Ba", "Ba", "Ba", "Pb", "Pb", "Pb", "Ba", "Ba", "Pb", "Pb", "Pb", "O", "O", "O", "O", "O", "O", "O", "O", "O", "O", "O", "O", "O", "O", "O", "O", "O", "O", "O", "O", "O", "O", "O", "O", "O", "O", "O", "O", "O", "O", "O", "O", "O", "O", "O", "O", "O", "O", "O", "Ta", "Ta", "Ta", "Ta", "Ta", "Ta", "Ta", "Ta", "Ta", "Ta", "Ta", "Ta", "Ta", "K", "K", "K", "K", "K", "K", "K", "K", "K", "K", "K", "K", "K"], "cell": [[5.606, 0.0, 0.0], [0.0, 5.606, 0.0], [0.0, 0.0, 47.802274]], "positions": [[1.39431, 1.397384, 47.82367], [1.393772, 1.409474, 7.927775], [1.394318, 1.408871, 15.861831], [4.212473, 1.409285, 7.931048], [4.21181, 1.408946, 15.863454], [1.394409, 4.20883, 47.823526], [1.393527, 4.196715, 7.927782], [1.394147, 4.197299, 15.861703], [4.212228, 4.196526, 7.931055], [4.21168, 4.197538, 15.863288], [0.000814, 5.606068, 2.012055], [0.00207, 5.605792, 9.911769], [0.000382, 5.606183, 17.844851], [2.802666, 2.803039, 1.981673], [2.800122, 2.803339, 9.911769], [2.802149, 2.803392, 17.844687], [1.396287, 1.415637, 3.970392], [1.393772, 1.409474, 11.895762], [1.375544, 1.427664, 19.822118], [4.210212, 1.415481, 3.969366], [4.212473, 1.409285, 11.892489], [4.230002, 1.427562, 19.821466], [1.396329, 4.190375, 3.970381], [1.393527, 4.196715, 11.895755], [1.375737, 4.179255, 19.822231], [4.210237, 4.190452, 3.969431], [4.212228, 4.196526, 11.892482], [4.230145, 4.178975, 19.821616], [5.605121, 3.8e-05, 5.962226], [5.60393, 0.000208, 13.876476], [2.804471, 2.803005, 5.94927], [2.805878, 2.802661, 13.876476], [2.803343, 2.803462, 21.812747], [0.000705, -8.6e-05, -0.089805], [0.0, 0.0, 7.929415], [-0.000452, 0.000129, 15.860825], [2.803, 2.803, 7.929415], [2.803094, 2.803065, 15.861127], [0.000443, 1.9e-05, 3.931502], [0.0, 0.0, 11.894122], [0.000113, 0.000544, 19.827534], [2.803736, 2.803086, 3.993418], [2.803, 2.803, 11.894122], [2.803175, 2.803514, 19.827739], [2.803395, 1.5e-05, 1.987914], [2.803211, 1.5e-05, 9.911769], [2.802655, 0.00022, 17.868629], [0.000935, 2.802841, 2.047511], [0.0004, 2.803032, 9.911769], [0.000205, 2.803306, 17.808055], [2.803222, 5.60604, 5.949165], [2.802789, 5.605985, 13.876476], [5.606562, 2.802978, 5.966881], [5.6056, 2.802968, 13.876476], [5.606046, 2.803486, 21.562403], [1.398918, 1.404509, 23.798875], [1.401014, 1.401981, 31.80379], [1.402581, 1.402409, 39.801208], [4.207456, 1.404797, 23.798964], [4.204014, 1.401019, 31.80521], [4.203618, 1.4025, 39.801807], [4.212108, 1.397403, 0.021586], [1.398539, 4.20186, 23.798807], [1.401986, 4.204981, 31.80379], [1.40252, 4.203435, 39.801202], [4.207137, 4.202268, 23.798979], [4.204986, 4.204019, 31.80521], [4.203541, 4.203485, 39.801785], [4.212143, 4.20869, 0.021768], [0.00014, 0.000299, 25.803229], [0.000938, 0.000112, 33.804222], [0.000287, -2.1e-05, 41.799648], [2.803034, 2.803334, 25.803253], [2.802062, 2.803112, 33.804222], [2.802995, 2.802994, 41.797556], [1.401676, 1.401578, 27.803772], [1.401014, 1.401981, 35.804654], [1.40231, 1.402031, 43.798247], [4.204507, 1.401687, 27.803526], [4.204014, 1.401019, 35.803234], [4.204036, 1.402046, 43.798042], [1.401568, 4.20472, 27.803813], [1.401986, 4.204981, 35.804654], [1.402251, 4.203906, 43.79818], [4.204401, 4.204827, 27.803501], [4.204986, 4.204019, 35.803234], [4.204004, 4.203975, 43.79806], [5.605947, 5.606442, 21.812757], [5.605517, 5.606119, 29.805242], [5.605062, 5.605888, 37.803665], [5.606159, 5.606028, 45.801714], [2.803451, 2.803114, 29.805362], [2.803938, 2.802888, 37.803665], [2.803235, 2.803045, 45.786666], [1.3e-05, 0.000391, 23.794817], [0.0, 0.0, 31.8045], [6e-06, -3.4e-05, 39.808872], [2.80304, 2.803392, 23.794878], [2.803, 2.803, 31.8045], [2.803141, 2.802968, 39.78793], [2.803573, 2.802977, -0.058442], [3e-05, 0.000226, 27.801408], [0.0, 0.0, 35.803944], [0.000276, 4.8e-05, 43.815763], [2.80309, 2.803228, 27.801412], [2.803, 2.803, 35.803944], [2.803229, 2.803045, 43.770833], [2.802997, 0.000294, 25.803013], [2.803099, 1e-06, 33.804222], [2.80306, -5.6e-05, 41.798468], [5.606024, 2.803296, 25.802478], [5.605901, 2.803001, 33.804222], [5.606049, 2.802972, 41.799092], [2.803059, 5.606403, 21.758023], [2.803015, 5.606112, 29.803271], [2.802901, 5.605999, 37.803665], [2.803846, 5.606024, 45.806437], [6.9e-05, 2.803111, 29.803159], [9.9e-05, 2.802999, 37.803665], [0.000315, 2.80319, 45.819555]]}}, "run_times": ["r²SCAN relaxation of a strained layer in the DFT code, 4 runs (20 atoms): 22 to 49 s each on 16 vCPUs (AMD EPYC, Intel Xeon).", "r²SCAN bands and permittivity of a strained layer in the DFT code, 2 runs (20 atoms): 46 to 68 s each on 16 vCPUs (AMD EPYC).", "r²SCAN, HSE06, dielectric-dependent hybrid and spin–orbit levels of a strained layer in the DFT code, 2 runs (20 atoms): 108 to 197 s each on 16 vCPUs (AMD EPYC).", "r²SCAN relaxation of the superlattice (120 atoms): 390 s on 16 vCPUs (Intel Xeon)."]}